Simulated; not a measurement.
{"formula": "Hf(BH4)4", "space_group": "P-43m", "property": "relaxed structure and formation energy", "method": {"name": "r²SCAN+rVV10", "program": "dft", "known_error": "On molecular and organic crystals with hydrogen in our tests, none with a Hubbard U, it put 14 formation energies 0.1 eV per atom below their measured enthalpies, and made volumes 5% too small, on average. Its competing phases and elements may have used any of our builds. Put on one zero, their energies agreed within 0.13 meV per atom in nine of ten, but about one magnetic run in fifty ended in another state."}, "notes": ["A learned potential took the relaxation's first steps, and DFT finished it. No distortion of lower symmetry was looked for, except any that an order of spins or orbitals brings, so the crystal may be unstable against one.", "The values with spin–orbit coupling rest on a further run, with no atom moved. All the others leave it out.", "The hull is built from a list of measured and predicted phases of these elements, in the same method. Most of those were relaxed by a learned potential and then loosely by DFT, which in a few left the potential's cell as it was.", "In our tests the cohesive energies of 22 transition metals missed by 0.4 eV per atom on average, and a compound carries its elements' errors in proportion.", "The formation energy leaves out zero-point energy, which matters with so much hydrogen.", "The cohesive energy is relative to free atoms, and not to free molecules.", "A label such as H1 counts that element's sites, in the structure's order.", "The formation energy is relative to hcp Hf, α-rhombohedral B and H₂ molecules.", "Our list of phases has no other structure of this formula, so none was compared.", "In a crystal of molecules, the gap in r²SCAN+rVV10 was typically 35 to 45% narrower than by G₀W₀ in our tests."], "values": {"formation_energy_eV_per_atom": -0.198, "energy_above_hull_meV_per_atom": 0, "cohesive_energy_eV_per_atom": 3.5, "band_gap_eV": 5.84, "gap_is_direct": true, "least_direct_gap_eV": 5.84, "density_g_per_cm3": 2.09, "volume_Å3_per_atom": 9.0, "magnetic_order": "none", "formation_energy_with_spin_orbit_eV_per_atom": -0.197, "band_gap_with_spin_orbit_eV": 5.8, "least_direct_gap_with_spin_orbit_eV": 5.8, "dimensions_of_bonding": 0, "is_polar": false, "nearest_neighbours_Å": {"B–H": 1.19, "Hf–H": 2.12}, "neighbours": {"Hf": "12 H at 2.12 Å [HfH₁₂ cuboctahedron]", "B": "4 H (1 at 1.19 and 3 at 1.24 Å)", "H1": "1 B at 1.19 Å", "H2": "1 B at 1.24 Å and 1 Hf at 2.12 Å"}, "shortest_distances_of_other_pairs_Å": {"Hf–B": 2.28}, "lowest_mixture_of_other_formulas": [{"formula": "H2", "space_group": "I4/mmm", "share_of_atoms": 0.653, "formation_energy_eV_per_atom": -0.004, "structure_is_from": "the Materials Project"}, {"formula": "B14H16", "space_group": "C2/c", "share_of_atoms": 0.204, "formation_energy_eV_per_atom": -0.097, "structure_is_by_analogy": true}, {"formula": "HfB2", "space_group": "P6/mmm", "share_of_atoms": 0.143, "formation_energy_eV_per_atom": -1.095, "structure_is_from": "the Materials Project"}], "energy_above_that_mixture_meV_per_atom": -19}, "measured": ["Measured: density 1.85 g/cm³."], "structure": {"cell": {"a": 5.74}, "sites": [["Hf", "1a", 0, 0, 0], ["B", "4e", 0.2293, 0.2293, 0.2293], ["H", "4e", 0.3485, 0.3485, 0.3485], ["H", "12i", 0.2606, 0.2606, 0.0171]], "relaxed_in": "r²SCAN+rVV10", "before_relaxation": {"source": "a calculated one from the Materials Project", "space_group": "P-43m", "cell": {"a": 5.983}, "sites": [["Hf", "1a", 0, 0, 0], ["B", "4e", 0.22, 0.22, 0.22], ["H", "4e", 0.3344, 0.3344, 0.3344], ["H", "12i", 0.2494, 0.2494, 0.0163]]}}, "notes_on_the_results": {"notes": ["Through its 12 H, Hf shares faces with 4 B. Through its 4 H, B shares a face with 1 Hf.", "The strongest bonds, judged by their lengths, form separate HfB₄H₁₆ groups, and the shortest contact between those is H–H at 2.46 Å.", "No moments survive from a start with parallel spins.", "The band gap is direct, at M."]}, "run_times": {"relaxation_and_ground_state": ["r²SCAN+rVV10 single point, 2 runs (21 atoms): 6 s (32 k-points) and 8 s (54 k-points, spin-polarised) on 4 vCPUs (AMD EPYC).", "r²SCAN+rVV10 relaxation (21 atoms, 54 k-points, 8 steps): 10 s on 4 vCPUs (AMD EPYC).", "r²SCAN+rVV10 relaxation (21 atoms, 256 k-points, 2 steps): 6 s on 16 vCPUs (AMD EPYC).", "r²SCAN+rVV10 single point with band energies (21 atoms, 54 k-points, bands at 36 k-points): 5 s on 16 vCPUs (AMD EPYC).", "r²SCAN+rVV10 single point with band energies, 2 runs (21 atoms, 54 k-points): 10 s (bands at 34 k-points) and 11 s (bands at 19 k-points) on 4 vCPUs (AMD EPYC).", "r²SCAN+rVV10+SOC single point with band energies (21 atoms, 32 k-points, bands at 8 k-points): 6 s on 16 vCPUs (AMD EPYC).", "Together these used 7.5 vCPU-minutes."]}}